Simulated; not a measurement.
{"formula": "Cs3Na2ScF9", "space_group": "P-3m1", "property": "orbital make-up of the electronic states", "method": {"name": "r²SCAN, with Löwdin's projections of the states", "program": "our DFT code", "known_error": "In our tests on 61 crystals, our DFT code and VASP agreed within 0.05 eV on a centre and 1 point on a share nine times in ten, but another choice of orbitals often changes a share by 10 to 60% of itself, and typically moves a centre by 0.1 eV, or by 0.3 for an early metal's d and 0.7 for a metal's p."}, "notes": ["Our DFT code projects the states on free atoms' orbitals, made orthogonal by Löwdin's method, and our own script averages over energy, so counts and shares are approximate.", "A shell's centre is the mean energy of the middle 80% of its filled states, over all its element's atoms, and its marks are the means around their 10% and 90% points. Its count includes its share of the bonds, so a formally empty shell has one too.", "What a shell has below the lowest energy that is counted, as in the 2s bands of N, O and F, is left out, so its count can be short.", "Energies are from the Fermi level, and states are counted down to −12 eV, or −17 for Cs 5p. A shell may have gaps between its marks, so its centre is a mean and needn't be a level. Weight in a distant band can pull a mark far out, and the centre too.", "Densities of states are of both spins, and are converged to about 5%, except beside narrow peaks and in dips. Those at the Fermi level are averaged over about 0.1 eV, so beside a steep edge they take in its tail.", "The empty d shell of Cs isn't projected on, though those of Ca, Sr and Ba are. So the other atoms' figures take in part of that weight, and can read up to about a fifth higher than they would beside one of those three.", "The rest of the states lies in shells that aren't named, such as most elements' outer s, or in no orbital, as between the atoms. Most metals' empty p shells aren't projected on, so their neighbours' counts and shares take in part of that weight.", "The d shell of Sc is wide enough to take in part of the neighbours' states, so its weight in the filled states and at the Fermi level can be too high.", "These states are calculated without spin–orbit coupling, which would split Cs 5p.", "The remaining notes are on the crystal's structure and ground state.", "r²SCAN can give a metal moments that are too large, or that the real one lacks, and can choose the wrong order."], "caution": "The crystal's structure or ground state is in some doubt; see the notes after the results.", "structure": {"cell": {"a": 6.205, "c": 7.838}, "sites": [["Cs", "1a", 0, 0, 0], ["Cs", "2d", "1/3", "2/3", 0.3245], ["Na", "2d", "1/3", "2/3", 0.8099], ["Sc", "1b", 0, 0, 0.5], ["F", "3e", 0.5, 0, 0], ["F", "6i", 0.1542, 0.8458, 0.6489]], "relaxed_in": "r²SCAN", "starting_structure": "a calculated one from the Alexandria database"}, "values": {"filled_shells": {"Cs 5p": {"electrons_per_atom": 5.9, "centre_eV": -4.27, "lower_mark_eV": -4.6, "upper_mark_eV": -2.7}, "Sc 3d": {"electrons_per_atom": 1.0, "centre_eV": -1.73, "lower_mark_eV": -3.1, "upper_mark_eV": -1.2}, "F 2p": {"electrons_per_atom": 5.7, "centre_eV": -1.04, "lower_mark_eV": -2.1, "upper_mark_eV": -0.4}}, "states_at_the_fermi_level_per_eV_per_atom": 0.35, "mean_states_per_eV_per_atom_in_ranges_from_the_fermi_level": {"−1.5 to 0 eV": 1.81, "−0.3 to 0 eV": 0.42, "0 to 0.3 eV": 0.22, "0 to 1.5 eV": 0.043}, "shares_at_the_fermi_level_percent": {"F 2p": 98, "the rest": 2}, "states_at_the_fermi_level_per_eV_per_atom_of_its_element": {"Sc 3d": 0.001, "F 2p": 0.57}}, "ground_state": {"method": "r²SCAN", "program": "our DFT code", "energy_above_hull_meV_per_atom": 34, "magnetic_order": "ferromagnetic", "kind_of_order_is_decided_in_this_method": false}, "notes_on_the_results": {"notes": ["Within 1.5 eV of the Fermi level the density of states, per eV and atom and averaged over about 0.1 eV, is highest (2.97) at −0.75 eV. It stays above half of that from −1.58 to −0.28 eV, which reaches beyond those 1.5 eV. Within 1.5 eV of the Fermi level it is lowest (0.000) at the upper end of that range.", "The remaining notes are on the crystal's structure and ground state.", "The magnetic order is undecided, since the lowest states are too close to rank with confidence.", "The ground state's Fermi level lies about 0.1 eV below a gap of about 7.4 eV, with 1 hole between them for every 15 atoms. The crystal's carriers and moments are those of holes in its anions' p bands. A functional without exact exchange spreads such holes too far, and so can a hybrid on the same symmetric structure. A real crystal would probably trap them, on single anions or in bonds between two, and not be a magnetic metal."]}, "run_times": {"this_property": ["Our DFT code, r²SCAN single point with density of states (15 atoms, 245 k-points, 1,296-point k-mesh for the density of states, spin-polarised): 58 s on 16 vCPUs (Intel Xeon)."]}}